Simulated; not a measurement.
{"formula": "EuIr2Ga8", "space_group": "Pbam", "property": "electric field gradients and quadrupole couplings", "method": {"name": "r²SCAN", "program": "dft", "known_error": "In our tests on 74 crystals, none a known magnet or with a U, 83 quadrupole couplings lay typically 10% from the measured ones, but small ones can be far off, and in four salts with nearly degenerate d orbitals Fe's Mössbauer splittings were mostly 1.6 to 3 times too large."}, "notes": ["Spin–orbit coupling is left out, which can move the gradients at and beside Eu and Ir. In our tests it moved some heavy elements' by next to nothing, and Bi's in Bi₂Se₃ by over half.", "The gradients are those of the magnetic state, whose order, uneven filling of the orbitals or slight distortion can give a site a gradient or an asymmetry that the structure's symmetry forbids. An NQR line leaves out the hyperfine field of that order, which would split it.", "The remaining notes are on the crystal's structure and ground state.", "r²SCAN puts Eu's filled 4f levels too high, which narrows the gap of a compound of divalent Eu or closes it, and its volume can be 5% too small.", "r²SCAN can choose the wrong magnetic order in a metal."], "caution": "Some of these results are doubtful; see the notes after them.", "values": {"sites": null}, "structure": {"cell": {"a": 12.579, "b": 14.7, "c": 4.137}, "sites": [["Eu", "4g", 0.1537, 0.1805, 0], ["Ir", "4g", 0.0347, 0.5986, 0], ["Ir", "4g", 0.1559, 0.9055, 0], ["Ga", "2a", 0, 0, 0], ["Ga", "2d", 0, 0.5, 0.5], ["Ga", "4g", 0.1045, 0.7484, 0], ["Ga", "4g", 0.1583, 0.4576, 0], ["Ga", "4h", 0.0221, 0.8668, 0.5], ["Ga", "4h", 0.05, 0.314, 0.5], ["Ga", "4h", 0.1687, 0.6235, 0.5], ["Ga", "4h", 0.1697, 0.0144, 0.5], ["Ga", "4h", 0.2425, 0.8214, 0.5]], "relaxed_in": "r²SCAN", "starting_structure": "a calculated one from the Materials Project"}, "ground_state": {"method": "r²SCAN", "program": "dft", "energy_above_hull_meV_per_atom": 4, "magnetic_order": "antiferromagnetic", "kind_of_order_is_decided_in_this_method": false}, "notes_on_the_results": {"notes": ["The gradients are for atoms at rest. Vzz is the tensor's principal value of largest size, in 10²¹ V/m², and η its asymmetry. C_Q is the size of eQVzz/h, for ¹⁹¹Ir, which has spin 3/2 and Q = +816 mb (Stone, IAEA, INDC(NDS)-0833, 2021). A site's number counts its element's sites in the structure's order. None is given as a value, since a gradient at Ir didn't settle.", "The gradient at Ir1 didn't settle, since its Vzz of about +0.55 changes by 0.43 on a coarser mesh of k-points.", "At Ir2, Vzz = −6.20 along c and η = 0.35, so ¹⁹¹Ir has C_Q = 122 MHz and its NQR line at 62.4 MHz.", "By Löwdin's projections, Ir2's d orbitals hold 8.08 electrons, and dxy + dx²−y² − (dxz + dyz)/2 − dz² is −0.06, with z along the axis of Vzz. These counts move charge from anions to cations, so they compare only between sites with like neighbours, and to about 0.03 electron. A positive imbalance makes Vzz more positive, but uneven p orbitals, which aren't counted, often outweigh it.", "Vzz at other sites: Eu −7.89, Ga1 −16.9, Ga2 +14.2, Ga3 −17.7, Ga4 −15.7, Ga5 +2.07, Ga6 +2.76, Ga7 +2.07 (with η = 0.92, so of unsure sign), Ga8 +7.09, Ga9 +7.03.", "At another element's site that isn't called unsure, a coarser mesh of k-points may change the gradient by up to a quarter, or by 0.04 × 10²¹ V/m² where it is small.", "The remaining notes are on the crystal's structure and ground state.", "The magnetic order is undecided, since the lowest states are too close to rank with confidence."]}, "run_times": {"this_property": ["r²SCAN single point with electric field gradients, 2 runs (44 atoms, spin-polarised, 800 eV cutoff): 42 min (84 k-points) and 1.8 h (132 k-points) on 32 vCPUs (Intel Xeon).", "r²SCAN single point (44 atoms, 120 k-points, spin-polarised): 19 min on 16 vCPUs (Intel Xeon).", "Together these used 86 vCPU-hours."]}}